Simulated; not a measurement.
{"formula": "K4CaBr6", "space_group": "R-3c", "property": "orbital make-up of the electronic states", "method": {"name": "r²SCAN+rVV10, with Löwdin's projections of the states", "program": "our DFT code", "known_error": "In our tests on 61 crystals, our DFT code and VASP agreed within 0.05 eV on a centre and 1 point on a share nine times in ten, but another choice of orbitals often changes a share by 10 to 60% of itself, and typically moves a centre by 0.1 eV, or by 0.3 for an early metal's d and 0.7 for a metal's p."}, "notes": ["Our DFT code projects the states on free atoms' orbitals, made orthogonal by Löwdin's method, and our own script averages over energy, so counts and shares are approximate.", "A shell's centre is the mean energy of the middle 80% of its filled states, over all its element's atoms, and its marks are the means around their 10% and 90% points. Its count includes its share of the bonds, so a formally empty shell has one too.", "Energies are from the valence-band top, and states are counted down to −17 eV. A shell may have gaps between its marks, so its centre is a mean and needn't be a level. Weight in a distant band can pull a mark far out, and the centre too.", "The shares of the highest filled and the lowest empty state are means over any states that are degenerate with them. Those within 0.3 eV can differ, since a flatter band nearby can outweigh that state.", "The empty d shell of Ca is projected on for the shares, and not for the counts.", "The d shell of Ca is wide enough to take in part of the neighbours' states, so its weight in the filled states can be too high.", "These states are calculated without spin–orbit coupling, which would split Br 4p.", "The remaining notes are on the crystal's structure and ground state.", "The gap of a halide in r²SCAN+rVV10 is typically 25 to 35% too narrow, by our tests."], "caution": "Some of these results are doubtful; see the notes after them.", "values": {"filled_shells": {"K 3p": {"electrons_per_atom": 6.0, "centre_eV": -11.81, "lower_mark_eV": -11.9, "upper_mark_eV": -11.7}, "Br 4p": {"electrons_per_atom": 5.8, "centre_eV": -0.87, "lower_mark_eV": -1.6, "upper_mark_eV": -0.2}}, "shares_within_0.3_eV_of_the_valence_band_top_percent": {"Br 4p": 98, "Ca 3d": 1, "the rest": 1}, "shares_within_0.3_eV_of_the_conduction_band_bottom_percent": {"Br 4p": 2, "Ca 3d": 1, "the rest": 97}, "shares_of_the_highest_filled_state_percent": {"Br 4p": 99, "the rest": 1}, "shares_of_the_lowest_empty_state_percent": {"Ca 3d": 1, "the rest": 99}}, "structure": {"cell": {"a": 12.746, "c": 15.639}, "sites": [["K", "6a", 0, 0, 0.25], ["K", "18e", 0.3791, 0, 0.25], ["Ca", "6b", 0, 0, 0], ["Br", "36f", 0.033, 0.1972, 0.3936]], "relaxed_in": "r²SCAN+rVV10", "starting_structure": "a calculated one from the Alexandria database"}, "ground_state": {"method": "r²SCAN+rVV10", "program": "our DFT code", "energy_above_hull_meV_per_atom": 8, "magnetic_order": "none"}, "notes_on_the_results": {"notes": ["The highest energy at which K 3p holds most of the states is −11.59 eV, and the next band begins 9.45 eV above that.", "The rest of the states lies in shells that aren't named, such as most elements' outer s, or in no orbital, as between the atoms. At the conduction-band bottom it is so large that the named shells are a poor description. Most metals' empty p shells aren't projected on, so their neighbours' counts and shares take in part of that weight."]}, "run_times": {"this_property": ["Our DFT code, r²SCAN+rVV10 single point with density of states, 2 runs (22 atoms, 3×3×3 k-mesh, 6×6×6 k-mesh for the density of states): 39 to 48 s each on 16 vCPUs (Intel Xeon).", "Of these, the runs added for the analysis of the shells (methods run: r²SCAN+rVV10) used 13 vCPU-minutes.", "Of these, the runs added for the analysis of the band edges (methods run: r²SCAN+rVV10) used 10 vCPU-minutes.", "A calculation may also rest on runs that weren't added for it."]}}